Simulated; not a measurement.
{"formula": "Li2TeO4", "space_group": "P4_122", "property": "lattice thermal conductivity", "of": {"temperature_K": 600}, "method": {"name": "the phonons' Boltzmann equation with three-phonon, four-phonon and isotope scattering, and wave-like tunnelling between branches, on forces from r²SCAN", "program": "The DFT code, phono3py 4.13 and FourPhonon 1.3, with our own scripts for the force constants", "known_error": "In our test of r²SCAN near 300 K on 7 crystals with such strongly damped phonons, it was typically a factor of 1.4 from the measured value, and mostly too low."}, "notes": ["The crystal is taken as perfectly ordered, and any mixing of its elements on one kind of site, as in a solid solution, would usually lower the conductivity, and greatly if their masses differ widely.", "The conductivity is a mean over directions, for the perfect lattice as it is at 0 K, whether or not that survives to this temperature.", "The force constants were fitted to the forces in 50 randomly displaced supercells, with Born charges found by perturbation theory with r²SCAN.", "The strongest bonds set the cubic forces' share, which says little of a loosely held atom.", "The carriers' medians are weighted by the heat that each mode carries, and that of the free path needn't be the product of the other two. These medians follow whichever modes still carry the heat, so more scattering can raise them.", "Branches are counted from the lowest at each wavevector.", "The phonons' mesh has 245 wavevectors, and a listed mode's share of the heat is that of all its equivalent wavevectors together. The modes nearest Γ also stand for the longer waves that the mesh misses, so their shares, and those of the lowest frequencies, depend on the mesh.", "Tunnelling between branches is in the conductivity, and is left out of the shares of the heat and of the medians.", "An element's sites are numbered in the order in which the structure lists them.", "Wavevectors q are in the reciprocal axes of the conventional cell.", "The values leave out spin–orbit coupling.", "The remaining notes are on the crystal's structure and ground state.", "The gap in r²SCAN is typically 20 to 30% too narrow, by our tests."], "caution": "Some of these results are doubtful; see the notes after them.", "structure": {"cell": {"a": 6.036, "c": 8.305}, "sites": [["Li", "4a", 0, 0.2076, 0], ["Li", "4c", 0.2455, 0.2455, 0.375], ["Te", "4b", 0.5, 0.2299, 0], ["O", "8d", 0.0309, 0.2683, 0.7446], ["O", "8d", 0.2751, 0.4808, 0.9841]], "relaxed_in": "r²SCAN", "starting_structure": "a calculated one from the Materials Project"}, "values": {"conductivity_W_per_m_K": 2.2, "conductivity_by_axis_W_per_m_K": {"a": 2.2, "b": 2.2, "c": 2.2}, "isotopically_pure_conductivity_W_per_m_K": 2.2, "conductivity_in_100_nm_grains_W_per_m_K": 1.9, "frequency_below_which_heat_is_carried_in_100_nm_grains_cm-1": {"50%": 58, "90%": 195}, "percent_of_heat_by_the_lowest_three_branches_in_100_nm_grains": 78, "lattice_thermal_diffusivity_mm2_per_s": 0.64, "isochoric_heat_capacity_MJ_per_m3_K": 3.49, "heat_carriers": {"median_free_path_nm": 18, "median_speed_km_per_s": 2.8, "median_lifetime_ps": 5.5, "percent_of_heat_capacity_that_carries_half_the_heat": 0.45}, "frequency_below_which_heat_is_carried_cm-1": {"50%": 53, "90%": 124}, "percent_of_heat_by_frequency_cm-1": {"0 to 50": 44, "50 to 100": 43, "100 to 150": 3, "150 to 200": 2, "200 to 250": 1, "250 to 300": 1, "300 to 350": 1, "over 350": 5}, "percent_of_heat_by_branch": {"1": 34, "2": 28, "3": 20, "4": 5, "5": 2, "6": 1, "7 to 84": 10}, "modes_that_carry_the_most_heat": [{"branch": 1, "at": "q = (1/7, 0, 0)", "equivalent_wavevectors": 4, "frequency_cm-1": 22, "speed_km_per_s": 2.8, "lifetime_ps": 38, "percent_of_heat": 7.7}, {"branch": 3, "at": "q = (1/7, 0, 0)", "equivalent_wavevectors": 4, "frequency_cm-1": 43, "speed_km_per_s": 5.0, "lifetime_ps": 8.6, "percent_of_heat": 5.8}, {"branch": 2, "at": "q = (1/7, 0, 1/5)", "equivalent_wavevectors": 8, "frequency_cm-1": 36, "speed_km_per_s": 3.1, "lifetime_ps": 12, "percent_of_heat": 5.3}, {"branch": 2, "at": "q = (1/7, 0, 0)", "equivalent_wavevectors": 4, "frequency_cm-1": 29, "speed_km_per_s": 3.5, "lifetime_ps": 14, "percent_of_heat": 4.4}, {"branch": 3, "at": "q = (1/7, 0, 1/5)", "equivalent_wavevectors": 8, "frequency_cm-1": 61, "speed_km_per_s": 4.6, "lifetime_ps": 3.9, "percent_of_heat": 3.9}, {"branch": 1, "at": "q = (1/7, 0, 1/5)", "equivalent_wavevectors": 8, "frequency_cm-1": 31, "speed_km_per_s": 2.6, "lifetime_ps": 11, "percent_of_heat": 3.4}, {"branch": 1, "at": "q = (1/7, 1/7, 0)", "equivalent_wavevectors": 4, "frequency_cm-1": 36, "speed_km_per_s": 3.1, "lifetime_ps": 14, "percent_of_heat": 2.9}, {"branch": 2, "at": "q = (1/7, 1/7, 1/5)", "equivalent_wavevectors": 8, "frequency_cm-1": 46, "speed_km_per_s": 3.1, "lifetime_ps": 7.3, "percent_of_heat": 2.9}], "heat_capacity_weighted_anharmonic_linewidth_percent_of_frequency": 7.4, "that_linewidth_without_four_phonon_scattering_percent": 3.8, "cubic_forces_at_classical_thermal_displacements_percent_of_harmonic": 21, "four_phonon_percent_of_heat_carrying_phonons_scattering": 11, "tunnelling_percent_of_conductivity": 30}, "ground_state": {"method": "r²SCAN", "program": "dft", "energy_above_hull_meV_per_atom": 0, "magnetic_order": "none"}, "notes_on_the_results": {"notes": ["The conductivity would be 10% higher without four-phonon scattering, and unchanged in the relaxation-time approximation.", "Our own correction for the longest sound waves, which phono3py's mesh samples poorly, gives 13% of the conductivity.", "The grains' walls are taken to scatter every phonon. The conductivity in grains includes 0.68 W/(m K) of tunnelling, which was calculated again with the walls' scattering added to the modes' widths.", "Tunnelling isn't calculated again for the mean values without four-phonon scattering and with one isotope of each element, but is held at 0.68 W/(m K).", "By the fitted force constants, the lowest optical mode at Γ is 96 cm⁻¹, moving the atoms mostly perpendicular to c, with 63% of its kinetic energy on Te, 26% on O (20% on O1) and 11% on Li (11% on Li1); and the lowest mode of the waves that double the cell, at X, is 64 cm⁻¹, moving the atoms mostly perpendicular to c, with 66% of its kinetic energy on Te and 30% on O (18% on O2 and 12% on O1). A mode can be low because its atoms are heavy, so these shares needn't show which atom is held most loosely.", "At 600 K its phonons are strongly damped. Heat then also shifts their frequencies, which is left out, and can change the value by a third or more.", "A separate calculation of its harmonic spectrum, by frozen waves, found no imaginary mode at its own wavevectors."]}, "run_times": {"this_property": ["Drawing of randomly displaced supercells: 2 s on 4 vCPUs (AMD EPYC).", "r²SCAN single point, 54 runs: from 8 s (84 atoms, 4 k-points) to 29 s (140 atoms, 2×2×2 k-mesh) on 16 vCPUs, summing to 13 min.", "r²SCAN DFPT permittivity and Born charges with their ground state (28 atoms, 36 k-points, further k-points of its own for the field's response): 22 s on 16 vCPUs (AMD EPYC).", "phono3py and FourPhonon, phonon Boltzmann transport with three-phonon scattering and randomly sampled four-phonon processes, after a fit of force constants to given forces (28 atoms, 245 three-phonon q-points): 5.1 min on 16 vCPUs (AMD EPYC).", "Together these used 4.8 vCPU-hours."]}}